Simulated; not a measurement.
{"material": "amorphous SiO₂/largely crystalline HfO₂ with an oxide layer of 50% Gd and 50% La, at 10.9×10¹⁴ cations/cm²", "family": "thinner and thicker dipole layers between amorphous silica and largely crystalline hafnia", "design": {"dopant": "Gd", "codopant": "La", "share": 50, "cations": 12}, "added_cations_1e14_per_cm2": {"Gd": 5.44, "La": 5.44}, "method": "Learned potentials made this structure. NEP89 quenched the two films, and PET-MAD relaxed them, and then, with every mass set to 25 u, melted the middle of the stack at 5000 K, held it at 3200 K for 4.5 ps, cooled it to 1400 K in 9 ps and then to 100 K, and relaxed it. r²SCAN in VASP at 420 eV (PAW, Γ point, dipole correction) then relaxed it for up to 12 steps, towards 0.12 eV/Å. Atoms tagged 0 stayed where the potentials put them, and those tagged 2 moved as one body. A threshold shift is the vacuum step of a blank, which is the same stack with a layer of HfO₂, less this stack's. The learned potential is poor for open 4f shells, so it melted Y in place of Gd, and only the DFT relaxation tells the two apart. There Gd is trivalent, with its 4f electrons held in the core, so their levels are left out of the gap. Our DFT code has no PAW file of Eu, Gd or Yb with 4f in the core, so VASP calculated these cells. The undoped ones are our DFT code's. The blank's layer has as many cations as this one. What HSE06 adds to the blank is taken from a blank with eight. No cell was tested for whether bonds still join the silica to the hafnia.", "check_against_measurements": "At this dose the method failed its check. With La, Al and Y, mean shifts from the blank were 0.37 V off, where predicting no shift gives 0.29, though the three came out in the measured order. From the stack with no layer, which wasn't the check's zero, they were 0.20 V off. The measured values were interpolated or scaled from other doses, and the other elements and quantities are unchecked at this one. Measured with Gd alone, in other stacks: about −0.35 V from a cap of unknown dose, though +0.11 V without the gate's silicon overlayer (Caraveo-Frescas et al., Applied Physics Letters, 2012). Measured with La alone, in other stacks: −55 mV for each 10¹⁴/cm² (Suarez-Segovia et al., IEEE Electron Device Letters), and −0.35 V from a cap of unknown dose (Sato et al., VLSI Symposium 2008).", "limits": "There is no silicon channel, gate metal or fixed charge, and the layer was put at the interface by hand. The potentials have no explicit long-range electrostatics. PET-MAD's energies favour large dipoles more than r²SCAN's do, so it probably exaggerates differences between layers. The slab's free faces can set its gap. The melt's height is fixed by an assumed volume for each oxide, which the added thickness mostly repeats.", "note": "This is one small glass. Its step scatters from glass to glass by 0.6 to 1.2 V, depending on the layer, so only the mean of many is a prediction. A state's shares are of its weight inside VASP's PAW spheres, and another division would give other shares.", "zero_of_the_shifts": "The blank only adds HfO₂ to HfO₂, which should shift nothing, yet its vacuum step lies 0.41 ± 0.05 V from that of the stack with no layer, for an unknown cause. So the zero of these shifts is unsure by about that much, and those from the blank were mostly more negative than the measured ones.", "threshold_shift_of_all_cells_V": {"mean": -0.717, "standard_error": 0.077, "cells": 127, "mean_from_the_stack_with_no_layer": -0.307}, "r2SCAN": {"vacuum_step_hafnia_less_silica_eV": -0.784, "slab_gap_eV": 4.274, "highest_filled_state_shares": {"O": 0.94, "Si": 0.0, "Hf": 0.06, "La": 0.0, "Gd": 0.0}, "lowest_empty_state_shares": {"O": 0.21, "Si": 0.01, "Hf": 0.16, "La": 0.32, "Gd": 0.29}, "threshold_shift_V": -1.155, "largest_force_left_eV_per_angstrom": 0.338, "dopants": {"Gd": {"effective_coordination_number": 5.89, "oxygen_bond_angstrom": 2.309, "share_of_its_oxygens_on_Si": 0.25, "share_of_its_oxygens_on_Hf": 0.75}, "La": {"effective_coordination_number": 5.68, "oxygen_bond_angstrom": 2.432, "share_of_its_oxygens_on_Si": 0.55, "share_of_its_oxygens_on_Hf": 0.41}}, "Si_O_Si_bridges": 41, "oxygens_on_one_Si": 14, "O_O_bonds": 0}, "structure_from_the_learned_potentials": {"cell_angstrom": [10.5, 10.5, 31.0], "elements": "O O Si O O O O Si O O O Si O O O Si O Si Si O O O O O O O Si O Si Si O O O Si O O Si O Si O Si O O O O Si O O Si O Si O O O O Si O O Si O O Si Si O O Si Si O Si Si O O O Hf O Hf O Hf Hf Hf Hf Hf O O O O O Hf O O O O O O O Hf O Hf O Hf O Hf O O Hf O Hf O Hf O O O Hf O O O O Hf O O O O O Hf O Hf Hf O O O Hf O Hf O O O O Hf O Hf O O O O La O Gd La La O Gd O O Gd O O O Gd La O Gd O O O O O O Gd O O La La O O", "tags": "011101100111100111110100110110010101000001100110000011000111101100001101111222121222221211121211222122211122121111222122121211211211111122222121111111111111111111111111111111", "positions_angstrom": [[8.967, 6.445, 8.331], [8.792, 10.36, 10.718], [0.252, 2.998, 11.616], [4.864, 6.839, 9.861], [9.405, 0.626, 8.217], [8.062, 5.712, 12.552], [9.368, 5.082, 10.499], [9.169, 3.607, 6.462], [5.308, 5.463, 5.503], [10.352, 2.26, 15.371], [7.585, 8.281, 13.131], [7.331, 7.099, 12.069], [3.825, 8.197, 12.025], [7.286, 8.563, 8.095], [1.901, 3.538, 7.744], [1.878, 9.895, 11.005], [6.93, 1.64, 10.52], [1.999, 4.313, 9.159], [9.864, 10.274, 9.508], [2.817, 9.402, 9.778], [4.008, 9.13, 7.584], [3.6, 4.67, 9.293], [6.119, 5.39, 7.936], [0.86, 5.498, 9.004], [5.419, 10.282, 11.432], [8.284, 0.894, 12.958], [3.455, 10.267, 8.579], [0.005, 4.303, 12.574], [4.258, 9.748, 12.412], [6.698, 5.622, 6.384], [3.082, 10.198, 5.422], [0.753, 0.289, 10.192], [2.336, 0.606, 7.755], [8.241, 1.26, 11.411], [7.866, 4.524, 6.037], [9.411, 2.374, 11.008], [9.377, 0.523, 6.59], [7.292, 7.122, 6.028], [1.704, 3.716, 6.141], [3.676, 7.601, 5.288], [1.979, 0.696, 6.161], [1.128, 8.821, 11.889], [3.123, 1.314, 17.136], [3.804, 6.419, 7.468], [4.608, 0.813, 9.102], [1.022, 1.668, 14.412], [4.603, 2.361, 11.348], [8.884, 2.026, 6.138], [8.414, 7.812, 9.005], [9.402, 3.874, 8.047], [4.685, 5.792, 8.659], [0.396, 0.261, 6.013], [1.47, 3.426, 10.516], [9.489, 8.527, 15.321], [2.661, 4.949, 5.578], [9.754, 5.168, 8.952], [0.123, 4.007, 5.78], [10.341, 6.842, 12.595], [9.884, 9.126, 16.762], [3.33, 5.714, 11.853], [7.806, 7.512, 10.524], [7.172, 8.71, 6.461], [9.584, 5.552, 12.056], [0.973, 2.052, 12.732], [8.358, 9.813, 6.092], [4.127, 9.036, 5.967], [3.829, 6.07, 5.885], [2.122, 2.226, 5.585], [4.43, 6.798, 11.424], [5.354, 1.191, 10.563], [5.762, 9.239, 5.795], [9.781, 8.708, 9.102], [5.482, 7.177, 19.619], [7.388, 3.412, 19.772], [5.795, 2.18, 20.316], [3.88, 9.483, 24.177], [0.378, 5.602, 25.657], [2.127, 1.646, 25.28], [1.827, 0.582, 18.385], [7.375, 4.239, 24.187], [5.637, 6.059, 21.619], [2.128, 6.899, 25.285], [9.118, 5.649, 23.705], [7.38, 8.047, 25.712], [9.115, 0.398, 23.694], [0.377, 8.044, 25.708], [3.905, 9.774, 21.983], [0.377, 4.236, 24.182], [9.025, 7.058, 19.713], [3.889, 4.534, 22.038], [3.889, 1.872, 21.959], [5.63, 8.368, 23.896], [0.564, 1.736, 21.637], [2.126, 5.648, 23.702], [2.085, 4.296, 20.151], [9.009, 5.89, 21.535], [7.375, 2.794, 25.71], [7.377, 9.485, 24.177], [9.124, 3.122, 23.893], [0.283, 3.234, 20.358], [9.126, 8.369, 23.893], [0.376, 9.484, 24.179], [7.372, 0.352, 25.651], [2.077, 7.066, 19.596], [5.583, 5.739, 18.179], [1.924, 9.91, 20.08], [9.123, 1.648, 25.279], [5.626, 3.122, 23.896], [2.248, 0.657, 21.655], [5.629, 5.651, 23.703], [0.364, 2.132, 18.554], [5.6, 4.728, 20.066], [3.957, 3.327, 20.376], [5.365, 10.143, 19.734], [3.879, 0.349, 25.65], [2.129, 3.119, 23.89], [0.378, 2.792, 25.703], [9.27, 0.514, 21.586], [5.624, 0.399, 23.692], [3.878, 8.043, 25.708], [0.283, 4.434, 22.047], [2.128, 8.369, 23.893], [3.806, 7.018, 21.673], [5.629, 6.898, 25.29], [7.344, 10.207, 21.886], [2.153, 7.193, 17.367], [5.625, 1.645, 25.28], [7.334, 7.12, 21.676], [7.424, 4.499, 21.896], [0.369, 0.351, 25.65], [5.483, 0.583, 21.58], [2.836, 9.182, 17.835], [2.106, 5.852, 21.527], [0.386, 10.398, 17.017], [7.406, 2.047, 18.179], [0.368, 9.74, 22.103], [7.374, 5.602, 25.667], [9.126, 6.899, 25.289], [3.874, 2.791, 25.709], [3.878, 4.235, 24.184], [2.124, 0.396, 23.697], [3.854, 6.106, 17.22], [3.877, 5.601, 25.659], [7.309, 4.658, 18.112], [9.714, 9.409, 13.095], [8.433, 9.795, 17.214], [0.297, 8.38, 20.209], [9.272, 5.85, 17.742], [1.995, 6.858, 13.524], [2.5, 2.292, 14.777], [3.157, 10.083, 15.633], [0.052, 7.965, 17.705], [2.95, 4.93, 14.542], [5.276, 1.304, 18.055], [9.294, 9.965, 19.911], [2.932, 0.158, 12.022], [4.422, 3.572, 18.143], [9.287, 1.497, 17.164], [7.354, 8.724, 19.443], [9.311, 4.554, 19.803], [3.748, 8.536, 20.029], [6.873, 7.154, 17.257], [8.796, 2.237, 20.67], [5.436, 10.251, 16.539], [5.802, 6.6, 12.22], [1.124, 5.43, 17.091], [2.292, 7.986, 15.52], [2.747, 3.981, 16.476], [1.129, 0.055, 14.417], [2.775, 1.731, 19.794], [3.24, 3.431, 12.716], [6.771, 8.821, 15.491], [4.587, 9.726, 13.977], [0.351, 6.892, 21.744]]}, "structure_after_r2SCAN": {"cell_angstrom": [10.5, 10.5, 31.0], "elements": "O O Si O O O O Si O O O Si O O O Si O Si Si O O O O O O O Si O Si Si O O O Si O O Si O Si O Si O O O O Si O O Si O Si O O O O Si O O Si O O Si Si O O Si Si O Si Si O O O Hf O Hf O Hf Hf Hf Hf Hf O O O O O Hf O O O O O O O Hf O Hf O Hf O Hf O O Hf O Hf O Hf O O O Hf O O O O Hf O O O O O Hf O Hf Hf O O O Hf O Hf O O O O Hf O Hf O O O O La O Gd La La O Gd O O Gd O O O Gd La O Gd O O O O O O Gd O O La La O O", "tags": "011101100111100111110100110110010101000001100110000011000111101100001101111222121222221211121211222122211122121111222122121211211211111122222121111111111111111111111111111111", "positions_angstrom": [[8.967, 6.445, 8.331], [8.748, 10.415, 10.687], [0.198, 3.055, 11.499], [4.83, 6.887, 9.818], [9.405, 0.626, 8.217], [8.009, 5.674, 12.546], [9.348, 5.094, 10.492], [9.169, 3.607, 6.462], [5.308, 5.463, 5.503], [10.278, 2.581, 15.109], [7.45, 8.28, 13.045], [7.256, 7.05, 12.035], [3.858, 8.211, 11.982], [7.286, 8.563, 8.095], [1.901, 3.538, 7.744], [1.853, 9.902, 10.989], [6.896, 1.699, 10.445], [2.009, 4.331, 9.141], [9.848, 10.286, 9.509], [2.8, 9.408, 9.769], [4.008, 9.13, 7.584], [3.612, 4.666, 9.28], [6.119, 5.39, 7.936], [0.86, 5.498, 9.004], [5.426, 10.316, 11.388], [8.186, 0.97, 12.901], [3.455, 10.267, 8.579], [0.004, 4.334, 12.515], [4.262, 9.762, 12.342], [6.698, 5.622, 6.384], [3.082, 10.198, 5.422], [0.731, 0.303, 10.188], [2.336, 0.606, 7.755], [8.19, 1.332, 11.351], [7.866, 4.524, 6.037], [9.342, 2.443, 10.916], [9.377, 0.523, 6.59], [7.292, 7.122, 6.028], [1.704, 3.716, 6.141], [3.676, 7.601, 5.288], [1.979, 0.696, 6.161], [1.104, 8.808, 11.845], [2.924, 1.773, 16.914], [3.804, 6.419, 7.468], [4.608, 0.813, 9.102], [0.86, 1.771, 14.21], [4.565, 2.381, 11.316], [8.884, 2.026, 6.138], [8.414, 7.812, 9.005], [9.402, 3.874, 8.047], [4.685, 5.792, 8.659], [0.396, 0.261, 6.013], [1.451, 3.437, 10.448], [9.225, 8.81, 15.22], [2.661, 4.949, 5.578], [9.754, 5.168, 8.952], [0.123, 4.007, 5.78], [10.225, 6.89, 12.595], [9.657, 9.567, 16.58], [3.222, 5.759, 11.766], [7.782, 7.477, 10.505], [7.172, 8.71, 6.461], [9.537, 5.565, 12.052], [0.897, 2.054, 12.546], [8.358, 9.813, 6.092], [4.127, 9.036, 5.967], [3.829, 6.07, 5.885], [2.122, 2.226, 5.585], [4.377, 6.792, 11.372], [5.336, 1.229, 10.533], [5.762, 9.239, 5.795], [9.771, 8.712, 9.135], [5.266, 7.674, 19.332], [7.161, 3.945, 19.484], [5.601, 2.724, 20.08], [3.633, 10.09, 23.853], [0.131, 6.209, 25.333], [1.88, 2.254, 24.956], [1.615, 1.071, 18.128], [7.128, 4.846, 23.863], [5.39, 6.594, 21.305], [1.881, 7.506, 24.961], [8.871, 6.256, 23.381], [7.133, 8.654, 25.388], [8.869, 1.006, 23.37], [0.131, 8.652, 25.383], [3.665, 10.346, 21.69], [0.13, 4.843, 23.858], [8.75, 7.586, 19.436], [3.655, 5.092, 21.725], [3.656, 2.435, 21.678], [5.384, 8.976, 23.572], [0.348, 2.273, 21.269], [1.88, 6.255, 23.377], [1.862, 4.784, 19.854], [8.757, 6.442, 21.222], [7.128, 3.401, 25.385], [7.13, 10.092, 23.853], [8.877, 3.73, 23.569], [0.027, 3.792, 20.053], [8.88, 8.976, 23.569], [0.129, 10.091, 23.854], [7.125, 0.959, 25.327], [1.842, 7.519, 19.34], [5.351, 6.231, 17.906], [1.694, 10.439, 19.805], [8.876, 2.256, 24.955], [5.379, 3.73, 23.571], [2.033, 1.214, 21.348], [5.382, 6.258, 23.379], [0.233, 2.703, 18.231], [5.372, 5.242, 19.776], [3.737, 3.841, 20.095], [5.153, 10.676, 19.478], [3.632, 0.956, 25.326], [1.882, 3.727, 23.566], [0.131, 3.399, 25.378], [9.043, 1.076, 21.276], [5.378, 1.007, 23.367], [3.631, 8.651, 25.383], [0.045, 4.972, 21.725], [1.881, 8.976, 23.569], [3.569, 7.553, 21.386], [5.382, 7.505, 24.966], [7.112, 10.763, 21.593], [1.886, 7.582, 17.144], [5.378, 2.252, 24.956], [7.079, 7.665, 21.383], [7.183, 5.065, 21.605], [0.122, 0.959, 25.326], [5.255, 1.138, 21.293], [2.574, 9.612, 17.566], [1.874, 6.385, 21.204], [0.141, 10.845, 16.857], [7.209, 2.558, 17.943], [0.115, 10.313, 21.802], [7.127, 6.209, 25.343], [8.879, 7.507, 24.965], [3.627, 3.399, 25.385], [3.631, 4.843, 23.86], [1.878, 1.004, 23.373], [3.569, 6.5, 17.054], [3.63, 6.209, 25.335], [7.052, 5.13, 17.803], [9.621, 9.43, 12.976], [8.207, 10.256, 16.989], [0.055, 8.908, 19.92], [8.968, 6.388, 17.411], [1.91, 6.921, 13.458], [2.414, 2.218, 14.537], [3.012, 10.43, 15.428], [-0.143, 8.422, 17.512], [2.776, 4.993, 14.455], [5.078, 1.794, 17.812], [9.053, 10.55, 19.603], [2.911, 0.151, 12.011], [4.192, 4.016, 17.926], [9.08, 1.985, 16.921], [7.116, 9.248, 19.206], [9.057, 5.095, 19.493], [3.526, 9.058, 19.729], [6.627, 7.601, 16.976], [8.586, 2.804, 20.381], [5.24, 10.706, 16.32], [5.746, 6.475, 12.139], [0.822, 5.866, 16.833], [2.124, 8.276, 15.288], [2.445, 4.225, 16.429], [0.8, 0.162, 14.292], [2.623, 2.207, 19.502], [3.184, 3.469, 12.654], [6.578, 9.239, 15.256], [4.577, 9.764, 13.904], [0.102, 7.403, 21.447]]}, "run_times": ["melt and quench of 2 cells with the learned potential PET-MAD, 64 runs (174 atoms): 2,532 to 4,941 s each on 4 vCPUs (AMD EPYC, Intel Xeon).", "r²SCAN relaxation in VASP, 127 runs (174 atoms): 2,236 to 8,205 s each on 16 vCPUs (AMD EPYC, Intel Xeon).", "HSE06 single point in VASP, 4 runs (174 atoms): 1,864 to 2,504 s each on 16 vCPUs (AMD EPYC, Intel Xeon)."]}